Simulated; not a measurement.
{"formula": "CuAlO(AsO4)", "space_group": "P2_1/c", "property": "surface energy and band edges", "of": {"face": "(1 0 0)", "termination": "Cu, with O at 0.20 Å beneath it as cut"}, "method": {"name": "r²SCAN on a slab, with HSE06 for the band edges that are marked so", "program": "dft", "known_error": "Magnets with a gap are untested, and on ten faces of other crystals ionisation energies were on average 0.8 eV too low in r²SCAN and 0.4 eV off in HSE06, and up to 1.7 and 1.1 too low."}, "notes": ["The slab was started in the crystal's magnetic order, and no other was tried at the face.", "The band edges are the crystal's own, and leave out the face's states in the gap.", "The moments are sizes, for each element's outermost atoms, however deep those lie. Each is within a sphere whose radius is about 0.4 of its atom's shortest bond, so a change in that bond at the face changes the value by that alone.", "The cut breaks 20.8 Cu–O (1.95 to 2.41 Å) bonds per nm², for the two new faces together.", "The slab's atoms weren't shaken in DFT, so any distortion that orders the orbitals at the face may have been missed. In our tests with a U on six faces whose ions have a choice of orbitals, shaking lowered two surface energies, by 12 and 23%.", "The slab is bare and stoichiometric. A learned potential (PET-OMat) chose its cut and starting positions, from which r²SCAN relaxed it, with its middle held. A reconstruction may have been missed.", "The remaining notes are on the crystal's structure and ground state.", "r²SCAN can choose the wrong magnetic order, or give one to a crystal that really has none."], "caution": "Some of these results are doubtful; see the notes after them.", "structure": {"cell": {"a": 7.331, "b": 10.206, "c": 5.642, "beta": 100.26}, "sites": [["Cu", "4e", 0.0395, 0.1403, 0.0898], ["Al", "4e", 0.3535, 0.178, 0.5632], ["As", "4e", 0.2267, 0.6099, 0.9222], ["O", "4e", 0.0678, 0.6941, 0.0416], ["O", "4e", 0.1279, 0.5406, 0.6533], ["O", "4e", 0.2632, 0.2224, 0.2661], ["O", "4e", 0.3045, 0.0125, 0.6131], ["O", "4e", 0.405, 0.7032, 0.8757]], "relaxed_in": "r²SCAN", "starting_structure": "a measured one from the Crystallography Open Database", "slab": {"atoms": 96, "thickness_A": 21.6, "surface_cell": {"a": 5.64, "b": 10.21, "gamma": 90.0}}}, "values": {"surface_energy_J_per_m2": 0.91, "ionisation_energy_eV": 7.79, "electron_affinity_eV": 5.93, "ionisation_energy_hse06_eV": 9.21, "electron_affinity_hse06_eV": 4.78, "gap_at_face_eV": 1.53, "filled_surface_states_above_valence_top_eV": 0.16, "empty_surface_states_below_conduction_bottom_eV": 0.18, "tensile_surface_stress_averaged_over_directions_N_per_m": 1.0, "outer_atoms_move_out_from_slab_middle_A": {"Cu": -1.08}, "moment_within_spheres_of_topmost_atoms_μB": {"Cu": 0.66}, "their_moment_within_spheres_in_the_crystal_μB": {"Cu": 0.7}}, "ground_state": {"method": "r²SCAN", "program": "dft", "energy_above_hull_meV_per_atom": 0, "magnetic_order": "antiferromagnetic"}, "notes_on_the_results": {"notes": ["Relaxing moves Cu atoms by up to 2.6 Å, so the values are of a face that has rearranged, and may no longer end as it was cut.", "Another cut of this face, which the learned potential puts about as low or lower, wasn't calculated to the end or failed a check.", "The remaining notes are on the crystal's structure and ground state.", "Without a U, the gap in r²SCAN of a compound with moments on an open d shell can be several times too narrow."]}, "run_times": {"this_property": ["The learned potential PET-OMat, first guess at the structure, which DFT may not use (32 atoms): 14 s on 4 vCPUs (AMD EPYC).", "The learned potential PET-OMat, screening and relaxations of candidate slabs, 4 runs: from 2.0 min (at most 96 atoms, 1 face) to 11 min (at most 96 atoms, 12 faces) on 16 vCPUs, summing to 20 min.", "r²SCAN relaxation in a fixed cell, 8 runs (spin-polarised, cell with vacuum): from 55 s (64 atoms, 6 k-points, 6 steps) to 11 min (192 atoms, 6 k-points, 7 steps) on 16 vCPUs, summing to 26 min.", "r²SCAN single point, 16 runs (spin-polarised): from 21 s (32 atoms, 32 k-points) to 5.5 min (192 atoms, 6 k-points, cell with vacuum) on 16 vCPUs, summing to 24 min.", "r²SCAN single point with band energies, 5 runs (spin-polarised): from 16 s (32 atoms, 20 k-points, bands at 1 k-point) to 15 min (192 atoms, 6 k-points, bands at 12 k-points, cell with vacuum) on 16 vCPUs (AMD EPYC), summing to 28 min.", "HSE06 single point with band energies (32 atoms, 20 k-points, bands at 1 k-point, spin-polarised): 1.8 min on 16 vCPUs (AMD EPYC).", "HSE06 single point, 4 runs (spin-polarised, cell with vacuum): from 4.5 min (64 atoms, 6 k-points) to 20 min (128 atoms, 4 k-points) on 16 vCPUs (AMD EPYC), summing to 38 min.", "Together these used 37 vCPU-hours.", "These runs were for 4 cuts of its faces together."]}}